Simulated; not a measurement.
{"material": "amorphous SiSnO₄ on Ge", "family": "amorphous insulators on silicon, germanium and other cubic channels", "design": {"channel": "Ge", "host": "Si", "guest": "Sn", "share": 0.5, "nitrogen": 0}, "what": "one cell of amorphous SiSnO₄", "formula": "Sn19O76Si19", "method": "Quenched from the melt with the learned potential PET-MAD, which also gave the vibrations, and relaxed with its cell in r²SCAN (our DFT code). The gap with vibrations is from one snapshot, so its difference from the gap at rest is noisy. A gap is at Γ. It passes over one filled level for every 20 anions, and up to as many empty ones that are spread over fewer than ten atoms. The optical permittivity is from r²SCAN in VASP.", "check_against_measurements": {"summary": "This method failed its check, against internal photoemission from one group on 12 channels and photoemission from seven groups on silicon. Between channels, a change in the insulator's conduction edge over the channel's valence edge was 0.68 eV off (root mean square), where 0.5 was allowed and predicting no change gives 0.70. A change of insulator was 0.69 eV off for electrons, against 0.64, and 0.87 for holes, against 0.92. Without silica, both were about twice as far off as predicting no change. Against internal photoemission, the conduction edges of insulators other than silica lay 0.5 eV too low on silicon, on average, and 0.5 eV too high on germanium. Barriers for holes were 0.7 eV too high on average, and Al₂O₃'s and HfO₂'s on silicon 0.9 to 2.3 eV too high. Nine of the alloy channels weren't compared, SiGe among them. The channel's gap, which the barrier for electrons subtracts, is unchecked, as are the density, the permittivity and the bonds.", "properties": {}}, "caveats": ["By our own rule, a cell is partly crystallised if its cations' strongest Bragg peak is over half a perfect crystal's. Glassy ones have 0.15 to 0.4 of it, and some lie between.", "The hybrid's gaps of these glasses can miss those of real films by about 2 eV either way. Silica's is 9.9 eV against a measured 8.9 (Afanas'ev and Stesmans, 2000)."], "quench_ps": 14.7, "partly_crystallised": false, "density_g_cm3": 3.651, "optical_permittivity_zz": 2.668, "gap_ev": {"r2scan": 2.812, "hse06": 3.9, "dielectric_dependent_pbe0": 5.897, "dielectric_dependent_pbe0_with_vibrations": 5.685}, "cations": {"Si": {"anions_around": 4.0, "median_bond_angstrom": 1.623}, "Sn": {"anions_around": 4.789, "median_bond_angstrom": 1.971}}, "largest_force_left_ev_angstrom": 0.031, "structure_from_learned_potential": {"lattice_angstrom": [[12.225, 0.0, 0.0], [0.0, 12.225, 0.0], [0.0, 0.0, 12.225]], "sites_fractional": [["O", 0.5861, 0.9076, 0.2767], ["O", 0.5307, 0.239, 0.5495], ["O", 0.2035, 0.4981, 0.8405], ["Sn", 0.4491, 0.2616, 0.411], ["Si", 0.9962, 0.1364, 0.0794], ["O", 0.6908, 0.9049, 0.7583], ["O", 0.0428, 0.4934, 0.0566], ["Sn", 0.3723, 0.7878, 0.0002], ["Si", 0.3443, 0.4663, 0.3424], ["O", 0.01, 0.128, 0.217], ["Si", 0.3183, 0.5619, 0.8721], ["O", 0.1622, 0.0432, 0.4772], ["O", 0.4274, 0.0584, 0.8654], ["Si", 0.8623, 0.7514, 0.2852], ["Si", 0.1982, 0.0747, 0.7146], ["Si", 0.1971, 0.1715, 0.5019], ["Sn", 0.6183, 0.0485, 0.3376], ["O", 0.3373, 0.8034, 0.6273], ["Si", 0.6011, 0.5419, 0.6938], ["O", 0.7669, 0.3241, 0.9453], ["O", 0.704, 0.5048, 0.623], ["O", 0.6134, 0.8165, 0.4694], ["Sn", 0.1067, 0.3808, 0.9612], ["Sn", 0.2426, 0.9032, 0.405], ["O", 0.3572, 0.5993, 0.5543], ["O", 0.7382, 0.2155, 0.5117], ["O", 0.2994, 0.3995, 0.6336], ["Si", 0.8691, 0.697, 0.521], ["O", 0.9781, 0.7074, 0.5969], ["Sn", 0.1538, 0.4156, 0.6998], ["O", 0.3123, 0.7648, 0.3605], ["O", 0.9152, 0.6418, 0.234], ["O", 0.888, 0.345, 0.5755], ["O", 0.418, 0.4814, 0.8965], ["O", 0.2517, 0.8835, 0.9616], ["Sn", 0.4753, 0.1792, 0.9609], ["Sn", 0.7784, 0.2676, 0.2759], ["O", 0.569, 0.6707, 0.6878], ["O", 0.18, 0.2721, 0.2245], ["O", 0.5257, 0.299, 0.8641], ["O", 0.597, 0.4415, 0.0156], ["O", 0.084, 0.4633, 0.5641], ["O", 0.6664, 0.1201, 0.6903], ["Si", 0.7141, 0.3908, 0.0511], ["O", 0.1988, 0.1155, 0.8393], ["O", 0.3766, 0.9528, 0.484], ["O", 0.0431, 0.2427, 0.0217], ["O", 0.0954, 0.9952, 0.6932], ["O", 0.6232, 0.0873, 0.9463], ["O", 0.5202, 0.7063, 0.3116], ["Sn", 0.5527, 0.9615, 0.8346], ["Sn", 0.045, 0.2795, 0.3076], ["O", 0.4256, 0.4316, 0.4522], ["O", 0.7705, 0.7237, 0.6], ["O", 0.916, 0.1266, 0.5992], ["O", 0.9103, 0.8559, 0.216], ["O", 0.1044, 0.2511, 0.4558], ["O", 0.7903, 0.4886, 0.0947], ["O", 0.3137, 0.1923, 0.4492], ["Si", 0.8717, 0.2252, 0.5231], ["Si", 0.3086, 0.6793, 0.6489], ["O", 0.506, 0.8332, 0.9228], ["Si", 0.383, 0.926, 0.6134], ["O", 0.2274, 0.4605, 0.3985], ["O", 0.7519, 0.1093, 0.2797], ["O", 0.3844, 0.7657, 0.1567], ["O", 0.163, 0.9317, 0.2689], ["O", 0.5163, 0.1672, 0.3038], ["O", 0.0662, 0.0278, 0.0442], ["O", 0.2569, 0.3644, 0.0122], ["O", 0.8948, 0.7723, 0.4135], ["O", 0.8639, 0.576, 0.4673], ["Si", 0.3924, 0.4741, 0.5796], ["Sn", 0.6367, 0.8037, 0.6277], ["Sn", 0.7688, 0.1652, 0.9519], ["Sn", 0.9313, 0.497, 0.171], ["O", 0.0624, 0.3434, 0.807], ["O", 0.7289, 0.7472, 0.2876], ["Si", 0.3933, 0.7075, 0.2741], ["Sn", 0.0135, 0.9786, 0.5556], ["O", 0.0274, 0.4472, 0.3438], ["Si", 0.6323, 0.1558, 0.5666], ["O", 0.3112, 0.011, 0.6825], ["Si", 0.0968, 0.7109, 0.5436], ["O", 0.177, 0.6698, 0.6411], ["O", 0.3648, 0.5747, 0.274], ["O", 0.8545, 0.0893, 0.8424], ["Si", 0.6155, 0.7929, 0.3398], ["O", 0.8817, 0.9153, 0.6284], ["O", 0.3043, 0.6465, 0.9712], ["Si", 0.5385, 0.4274, 0.8975], ["O", 0.7204, 0.3911, 0.3657], ["O", 0.9465, 0.0004, 0.4131], ["O", 0.1068, 0.6328, 0.4366], ["O", 0.6164, 0.0429, 0.4982], ["O", 0.3808, 0.3546, 0.2782], ["O", 0.9191, 0.3333, 0.2071], ["O", 0.8658, 0.1197, 0.0696], ["Sn", 0.007, 0.9704, 0.271], ["O", 0.3487, 0.6348, 0.7646], ["O", 0.5, 0.4676, 0.6494], ["O", 0.3175, 0.1278, 0.0529], ["Sn", 0.2123, 0.0348, 0.9758], ["Sn", 0.8053, 0.0297, 0.7059], ["Si", 0.1066, 0.4997, 0.4383], ["O", 0.9031, 0.2335, 0.3923], ["O", 0.6165, 0.4991, 0.8173], ["O", 0.6959, 0.2928, 0.14], ["Sn", 0.7842, 0.445, 0.5032], ["O", 0.1223, 0.8381, 0.5057], ["O", 0.4663, 0.2668, 0.0931], ["O", 0.193, 0.1851, 0.6361], ["O", 0.5056, 0.9176, 0.6695], ["Sn", 0.3107, 0.2775, 0.1356]]}, "structure_after_r2scan": {"lattice_angstrom": [[12.488, 0.08, 0.353], [0.08, 12.245, 0.084], [0.353, 0.084, 11.923]], "sites_fractional": [["O", 0.5921, 0.9124, 0.2683], ["O", 0.5159, 0.227, 0.5564], ["O", 0.2167, 0.4932, 0.8448], ["Sn", 0.442, 0.2546, 0.4156], ["Si", 0.9971, 0.1437, 0.0886], ["O", 0.6808, 0.9001, 0.7514], ["O", 0.0433, 0.496, 0.0529], ["Sn", 0.3719, 0.7868, 0.0], ["Si", 0.3501, 0.4652, 0.3445], ["O", 0.0012, 0.1369, 0.2276], ["Si", 0.3217, 0.5667, 0.8761], ["O", 0.1617, 0.0406, 0.4751], ["O", 0.4309, 0.0798, 0.8489], ["Si", 0.8669, 0.7533, 0.2825], ["Si", 0.1876, 0.0574, 0.7203], ["Si", 0.191, 0.1669, 0.5064], ["Sn", 0.6212, 0.0491, 0.3365], ["O", 0.3456, 0.7939, 0.6016], ["Si", 0.5884, 0.5431, 0.6763], ["O", 0.7661, 0.3229, 0.9285], ["O", 0.6647, 0.509, 0.5706], ["O", 0.6312, 0.8252, 0.4626], ["Sn", 0.1202, 0.3805, 0.9703], ["Sn", 0.2478, 0.9077, 0.3997], ["O", 0.3427, 0.5856, 0.5563], ["O", 0.7247, 0.2271, 0.5246], ["O", 0.2986, 0.3804, 0.6333], ["Si", 0.8715, 0.6984, 0.5308], ["O", 0.9782, 0.718, 0.6002], ["Sn", 0.1588, 0.4143, 0.706], ["O", 0.3204, 0.7697, 0.3553], ["O", 0.9146, 0.6372, 0.2363], ["O", 0.8741, 0.3477, 0.5843], ["O", 0.4293, 0.4988, 0.8978], ["O", 0.2497, 0.8838, 0.9897], ["Sn", 0.4793, 0.1872, 0.9545], ["Sn", 0.788, 0.2687, 0.2682], ["O", 0.5536, 0.6711, 0.6735], ["O", 0.1825, 0.2571, 0.2405], ["O", 0.5282, 0.3103, 0.8572], ["O", 0.604, 0.4466, 0.0074], ["O", 0.0886, 0.4664, 0.5751], ["O", 0.6503, 0.1101, 0.6993], ["Si", 0.718, 0.393, 0.0383], ["O", 0.1824, 0.0932, 0.8491], ["O", 0.375, 0.9624, 0.4778], ["O", 0.0723, 0.2315, 0.0262], ["O", 0.0824, 0.9895, 0.6935], ["O", 0.6187, 0.0935, 0.9522], ["O", 0.5301, 0.7108, 0.3184], ["Sn", 0.5454, 0.9728, 0.8182], ["Sn", 0.0435, 0.2799, 0.3197], ["O", 0.4269, 0.4246, 0.4541], ["O", 0.7681, 0.7164, 0.613], ["O", 0.8971, 0.1249, 0.602], ["O", 0.9281, 0.8519, 0.2124], ["O", 0.0937, 0.244, 0.4714], ["O", 0.7945, 0.4881, 0.0784], ["O", 0.3036, 0.1946, 0.4449], ["Si", 0.8563, 0.2291, 0.5317], ["Si", 0.3033, 0.679, 0.6453], ["O", 0.494, 0.846, 0.9109], ["Si", 0.3797, 0.92, 0.607], ["O", 0.2308, 0.4613, 0.3974], ["O", 0.753, 0.114, 0.278], ["O", 0.4144, 0.7576, 0.1504], ["O", 0.1783, 0.9402, 0.2587], ["O", 0.5153, 0.1626, 0.3057], ["O", 0.0591, 0.0216, 0.0709], ["O", 0.2626, 0.3743, 0.0272], ["O", 0.885, 0.7704, 0.4152], ["O", 0.883, 0.574, 0.4874], ["Si", 0.387, 0.4645, 0.5839], ["Sn", 0.6341, 0.8004, 0.6236], ["Sn", 0.7629, 0.1655, 0.9572], ["Sn", 0.9231, 0.4983, 0.163], ["O", 0.0706, 0.3425, 0.8199], ["O", 0.737, 0.7546, 0.2728], ["Si", 0.4091, 0.7076, 0.2755], ["Sn", 0.0113, 0.9736, 0.5519], ["O", 0.032, 0.4428, 0.3568], ["Si", 0.6232, 0.1547, 0.5732], ["O", 0.297, 0.9855, 0.6905], ["Si", 0.0972, 0.7135, 0.5443], ["O", 0.1739, 0.6798, 0.6447], ["O", 0.3822, 0.5756, 0.2816], ["O", 0.8386, 0.0737, 0.8474], ["Si", 0.6243, 0.7976, 0.3317], ["O", 0.8776, 0.9114, 0.6249], ["O", 0.2986, 0.6488, 0.9791], ["Si", 0.545, 0.4367, 0.89], ["O", 0.7463, 0.4063, 0.3473], ["O", 0.9572, 0.9947, 0.4047], ["O", 0.1095, 0.632, 0.4385], ["O", 0.6255, 0.0439, 0.5], ["O", 0.382, 0.3527, 0.2786], ["O", 0.9294, 0.3375, 0.2046], ["O", 0.8722, 0.1413, 0.0668], ["Sn", 0.0227, 0.9693, 0.2558], ["O", 0.3412, 0.6471, 0.7668], ["O", 0.4825, 0.4683, 0.6633], ["O", 0.3145, 0.1293, 0.0557], ["Sn", 0.2082, 0.0346, 0.996], ["Sn", 0.7957, 0.0229, 0.7055], ["Si", 0.1104, 0.499, 0.4428], ["O", 0.8955, 0.2367, 0.3982], ["O", 0.6241, 0.5014, 0.7978], ["O", 0.7042, 0.2939, 0.1325], ["Sn", 0.791, 0.4507, 0.4945], ["O", 0.1235, 0.8382, 0.498], ["O", 0.464, 0.2651, 0.0937], ["O", 0.1934, 0.1703, 0.6435], ["O", 0.4982, 0.9157, 0.6613], ["Sn", 0.3105, 0.2742, 0.1438]]}, "run_times": ["r²SCAN and HSE06 on the channel's crystal in our DFT code (8 atoms): 44 s on 16 vCPUs (Intel Xeon).", "melt, quench and vibrations of the glass with PET-MAD, 6 runs (114 atoms): 2,376 to 2,597 s each on 4 vCPUs (AMD EPYC).", "r²SCAN relaxation of the glass in our DFT code, 6 runs (114 atoms): 171 to 1,532 s each on 16 vCPUs (AMD EPYC, Intel Xeon).", "levels of the glass in our DFT code, once with HSE06 and twice with dielectric-dependent PBE0, 6 runs (114 atoms): 334 to 746 s each on 16 vCPUs (AMD EPYC, Intel Xeon).", "melt and quench of the insulator on the channel with PET-MAD, 10 runs (242 atoms): 698 to 1,727 s each on 16 vCPUs (AMD EPYC, Intel Xeon).", "r²SCAN relaxation of the stack in our DFT code, 10 runs (242 atoms): 333 to 1,221 s each on 16 vCPUs (AMD EPYC, Intel Xeon)."]}